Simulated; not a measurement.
{"reaction": "Zr(NEtMe)4 + NH3 → Zr(NH2)(NEtMe)3 + HNEtMe", "what": "Exchange of NEtMe in tetrakis(ethylmethylamido)zirconium (TEMAZ) with NH3, in the gas", "ligands": {"NEtMe": "ethylmethylamido", "NH2": "amido"}, "about": "Each species is calculated as one uncharged molecule in vacuum, in its lowest form found, whatever its form in a real solid, liquid or vapour. Molecules are chosen to fill series, and some have never been made.", "series": ["Exchange of NEtMe in M(NEtMe)4 with NH3, in the gas", "Exchange of X in ZrX4 with NH3, in the gas", "Exchange of NEtMe in Zr(NEtMe)4 with a co-reactant, in the gas"], "method": {"program": "The DFT code, in Gaussian basis sets, with all electrons and scalar relativity (X2C).", "structures": "Shapes, conformers and spins were searched with the learned potential OrbMol-v2. The lowest few of each spin were then relaxed in PBE0-D3(BJ), which also gave the harmonic vibrations. That used x2c-TZVPPall on C and H, and the energies' basis on other atoms.", "energies": "Single points on those structures, each with a search for lower electronic states, in x2c-TZVPPall (quadruple zeta from K on) with added diffuse functions, and with no counterpoise correction. Open shells are unrestricted, and so is a singlet where that lowers it. Each species has the spin that is lowest in ωB97M-V, which is the main method. ωB97M(2) is a double hybrid.", "thermal_terms": "An ideal gas at 1 bar, of rigid rotors with PBE0-D3(BJ)'s unscaled harmonic vibrations. The entropy of modes under about 100 cm⁻¹ is damped by Grimme's formula. Only one conformer counts, so entropies and free energies of floppy molecules are rough. All the methods share these terms, and the spin–orbit shift.", "charges_and_bond_orders": "Intrinsic charges and spin populations come from the DFT code's own form of intrinsic atomic orbitals, and bond orders are Wiberg–Mayer indices in similar orbitals.", "spin_orbit_coupling": "Its shift is that of self-consistent two-component PBE0, in a triple-zeta basis with spin–orbit core potentials on heavy atoms. A light degenerate radical has its first-order lowering instead, and a free F, Cl or Br atom has its hydride's shift plus that lowering (an atom's from the DFT code's built-in PBE atom)."}, "check_against_measurements": "This reaction counts as unchecked, as the check had too few cases like it. On 30 measured exchange enthalpies (nearly all the mean, per ligand, of replacing all of a centre's halides, methyls or hydrides with HF or water), ωB97M-V is off by a mean of 5 kJ/mol (11%), and passes the marks that were set beforehand.", "check_of_the_search": "Of 139 random reactions that were searched again, with 2.5 times the effort and other random starts, 0 of 263 species and 2 of 32 saddles came out over 4 kJ/mol lower. The largest fall in a barrier was 41 kJ/mol (13%). The reaction enthalpies moved by a mean of 0.1 kJ/mol (0.04%). That leaves out 1 whose repeat hadn't ended.", "products_less_reactants": {"enthalpy_at_298_K_kJ_per_mol": {"ωB97M-V": 0.3, "PBE0-D3(BJ)": 3.7, "r²SCAN-D4": 1.6, "ωB97M(2)": 2.9}, "agreement": "The 4 values leave its sign open, as at least one is within 4 kJ/mol of zero. They span 3 kJ/mol.", "its_parts_kJ_per_mol": {"ωB97M-V electronic energy": 0.6, "spin–orbit shift": 0.0, "PBE0-D3(BJ) zero-point energy": 3.8, "heating to 298 K": -4.1}, "PBE0-D3(BJ)_entropy_at_298_K_J_per_mol_K": 37, "ωB97M-V_Gibbs_energy_at_1_bar_kJ_per_mol": {"298 K": -11, "500 K": -21, "700 K": -32}, "D3(BJ)_dispersion's_part_of_PBE0's_value_kJ_per_mol": 14.8}, "barrier": {"path": "One step, in the reactant's spin, in which one molecule of the co-reactant binds to the centre, and passes a hydrogen to the leaving ligand's donor atom. No other mechanism was searched, and one may be faster. Any complex of the two reactants isn't calculated here. Where a Lewis acid meets a base such as NH3 or H2O, the barrier from their complex can be higher by 100 kJ/mol or more.", "search": "It's the lowest found in 48 tries with the learned potential OrbMol-v2, refined in PBE0-D3(BJ). Only the potential's own saddle, which lies close by, was followed downhill to both sides.", "check_against_measurements": "This kind of step is unchecked, as the check had no such case. A check on 9 measured activation energies (of β-hydride elimination from alkyls of B, Al and Ga, and of the decay of SiH4, Si2H6 and GeH4) missed its marks, as only 5 gave a saddle in PBE0. With ωB97M-V added for such saddles, 9 of the same cases give one, and ωB97M-V is off by a mean of 10 kJ/mol (6.3%), and most on Si2H6, whose saddle lies under its products. Its changes between like molecules are 83% off, and too few are clear for a verdict.", "from_the_separate_reactants_to_the_saddle_without_tunnelling": {"enthalpy_at_298_K_kJ_per_mol": {"ωB97M-V": 14.0, "PBE0-D3(BJ)": 8.8, "r²SCAN-D4": 9.0, "ωB97M(2)": 15.1}, "agreement": "The 4 values agree on its sign. They span 6 kJ/mol, or 46% of ωB97M-V's.", "its_parts_kJ_per_mol": {"ωB97M-V electronic energy": 21.6, "spin–orbit shift": 0.0, "PBE0-D3(BJ) zero-point energy": -2.1, "heating to 298 K": -5.5}, "PBE0-D3(BJ)_entropy_at_298_K_J_per_mol_K": -168, "ωB97M-V_Gibbs_energy_at_1_bar_kJ_per_mol": {"298 K": 64, "500 K": 98, "700 K": 130}, "D3(BJ)_dispersion's_part_of_PBE0's_value_kJ_per_mol": -18.9}, "saddle_in_PBE0-D3(BJ)": {"imaginary_wavenumber_cm⁻¹": 1217, "breaking": [{"bond": "N–H", "length_Å": 1.282, "order": 0.45}, {"bond": "Zr–N", "length_Å": 2.334, "order": 0.43}], "forming": [{"bond": "N–H", "length_Å": 1.305, "order": 0.41}, {"bond": "Zr–N", "length_Å": 2.373, "order": 0.37}], "moving_hydrogen's_intrinsic_charge_e": 0.28, "centre's_intrinsic_charge_e": 1.41, "atoms_Å": "Zr 0.000 0.000 0.000; C -2.916 1.102 1.629; C -2.003 0.304 2.535; N -0.811 -0.157 1.875; C 0.035 -0.911 2.761; H -3.785 1.458 2.185; H -2.397 1.969 1.215; H -3.270 0.496 0.793; H -2.560 -0.553 2.948; H -1.726 0.922 3.405; H -0.454 -1.826 3.130; H 0.959 -1.228 2.260; H 0.345 -0.327 3.640; C 3.395 -0.980 0.834; C 3.220 -0.895 -0.667; N 1.833 -0.971 -1.071; C 1.714 -0.979 -2.515; H 2.988 -1.916 1.225; H 4.452 -0.943 1.102; H 2.895 -0.144 1.329; H 3.674 0.038 -1.031; H 3.787 -1.709 -1.146; H 2.313 -1.784 -2.967; H 0.673 -1.131 -2.815; H 2.048 -0.036 -2.971; C 0.509 3.807 1.620; C 1.186 2.443 1.642; N 1.091 1.714 0.396; C 1.937 2.278 -0.627; H 0.949 4.470 0.872; H -0.553 3.698 1.391; H 0.601 4.299 2.591; H 2.246 2.577 1.918; H 0.729 1.841 2.429; H 1.643 3.299 -0.905; H 1.893 1.680 -1.541; H 2.992 2.321 -0.313; C -1.048 2.075 -3.437; C -1.428 2.002 -1.965; N -1.324 0.678 -1.391; C -2.345 -0.231 -1.855; H -1.135 3.100 -3.805; H -0.017 1.746 -3.583; H -1.693 1.447 -4.055; H -2.456 2.375 -1.838; H -0.782 2.673 -1.394; H -2.308 -1.171 -1.296; H -3.351 0.190 -1.711; H -2.247 -0.484 -2.920; N -0.046 -2.361 -0.233; H 1.100 -1.965 -0.648; H -0.564 -2.848 -0.951; H -0.083 -2.936 0.599"}}, "rates": {"method": "Transition-state theory for this one path, with no tunnelling or recrossing, for a free precursor molecule in 100 Pa of the co-reactant. It's capped where the step or its reverse would outrun the collisions of hard spheres 5 Å across. Where the two bind by over about 90 kJ/mol, most of the precursor can be held as their complex, and reacts more slowly than this. It's the forward rate alone, in the high-pressure limit, so a small molecule at a reactor's pressure can be far slower, and a surface far faster. The rates aren't checked against measurements, and an error of 10 kJ/mol changes one 8-fold at 300 °C. The methods share their entropies, whose error can be tenfold too, and isn't in the spread.", "200 °C": {"log10_of_the_rate_per_s": {"ωB97M-V": -0.3, "PBE0-D3(BJ)": 0.3, "r²SCAN-D4": 0.3, "ωB97M(2)": -0.4}, "spread_across_methods_in_powers_of_ten": 0.7, "in_ωB97M-V": {"set_by": "the saddle", "ΔH_kJ_per_mol": 15, "log10_of_the_prefactor_of_exp(−ΔH/RT)_per_s": 1.3}}, "300 °C": {"log10_of_the_rate_per_s": {"ωB97M-V": 0.1, "PBE0-D3(BJ)": 0.6, "r²SCAN-D4": 0.5, "ωB97M(2)": 0.0}, "spread_across_methods_in_powers_of_ten": 0.6, "in_ωB97M-V": {"set_by": "the saddle", "ΔH_kJ_per_mol": 16, "log10_of_the_prefactor_of_exp(−ΔH/RT)_per_s": 1.5}}, "400 °C": {"log10_of_the_rate_per_s": {"ωB97M-V": 0.4, "PBE0-D3(BJ)": 0.8, "r²SCAN-D4": 0.8, "ωB97M(2)": 0.3}, "spread_across_methods_in_powers_of_ten": 0.5, "in_ωB97M-V": {"set_by": "the saddle", "ΔH_kJ_per_mol": 17, "log10_of_the_prefactor_of_exp(−ΔH/RT)_per_s": 1.7}}}, "species": [{"species": "Zr(NEtMe)4", "name": "tetrakis(ethylmethylamido)zirconium (TEMAZ)", "formula": "C12H32N4Zr", "spin": "singlet", "starts_relaxed": {"by the learned potential": 52, "by DFT, until clearly higher": 2}, "in_PBE0-D3(BJ)": {"bonds_to_the_centre": [{"ligand": "NEtMe", "count": 3, "distances_Å": {"Zr–N": 2.064}, "bond_order": 0.93, "relaxed_force_constant_N_per_m": 265, "ligand's_intrinsic_charge_e": -0.35}, {"ligand": "NEtMe", "count": 1, "distances_Å": {"Zr–N": 2.049}, "bond_order": 0.95, "relaxed_force_constant_N_per_m": 270, "ligand's_intrinsic_charge_e": -0.33}], "angles_degrees": {"N–Zr–N": [107, 109, 110, 115]}, "centre's_charge_e": {"intrinsic": 1.38, "Bader": 2.4}, "dipole_moment_D": 0.12, "highest_filled_level_eV": -5.66, "orbital_gap_eV": 5.41, "zero_point_energy_kJ_per_mol": 1151.9, "entropy_at_298_K_J_per_mol_K": 717, "strongest_harmonic_infrared_bands_[cm⁻¹,km/mol]": [[1256, 176], [2938, 201], [2950, 157], [2959, 583], [2996, 122]], "atoms_Å": "Zr 0.000 0.000 0.000; C -2.380 0.762 2.102; C -1.991 -0.688 2.322; N -0.981 -1.154 1.402; C -0.647 -2.534 1.654; H -3.169 1.055 2.795; H -1.531 1.432 2.255; H -2.756 0.924 1.087; H -2.890 -1.319 2.234; H -1.645 -0.812 3.362; H -1.522 -3.192 1.543; H 0.122 -2.886 0.964; H -0.261 -2.682 2.674; C 3.930 -1.613 0.021; C 3.021 -0.665 -0.751; N 1.624 -1.028 -0.728; C 1.327 -2.239 -1.454; H 3.915 -2.618 -0.402; H 4.963 -1.260 -0.003; H 3.615 -1.684 1.064; H 3.121 0.344 -0.340; H 3.375 -0.606 -1.794; H 1.737 -3.141 -0.980; H 0.244 -2.388 -1.530; H 1.716 -2.204 -2.484; C 1.752 0.782 2.604; C 1.340 2.068 1.915; N 0.622 1.849 0.683; C 0.241 3.101 0.078; H 0.883 0.173 2.867; H 2.406 0.181 1.966; H 2.299 0.996 3.523; H 0.727 2.667 2.611; H 2.238 2.677 1.719; H -0.399 3.699 0.745; H -0.317 2.939 -0.846; H 1.117 3.720 -0.165; C -0.566 0.055 -3.960; C -0.683 0.924 -2.715; N -1.288 0.281 -1.569; C -2.672 -0.064 -1.748; H -0.067 0.602 -4.763; H 0.013 -0.844 -3.744; H -1.546 -0.251 -4.329; H -1.237 1.844 -2.967; H 0.328 1.259 -2.438; H -3.076 -0.484 -0.825; H -3.278 0.817 -2.010; H -2.832 -0.811 -2.536"}}, {"species": "NH3", "name": "ammonia", "formula": "H3N", "smiles": "N", "spin": "singlet"}, {"species": "Zr(NH2)(NEtMe)3", "name": "amidotris(ethylmethylamido)zirconium", "formula": "C9H26N4Zr", "spin": "singlet", "starts_relaxed": {"by the learned potential": 60, "by DFT, until clearly higher": 2}, "in_PBE0-D3(BJ)": {"bonds_to_the_centre": [{"ligand": "NH2", "count": 1, "distances_Å": {"Zr–N": 2.068}, "bond_order": 0.96, "relaxed_force_constant_N_per_m": 257, "ligand's_intrinsic_charge_e": -0.4}, {"ligand": "NEtMe", "count": 2, "distances_Å": {"Zr–N": 2.058}, "bond_order": 0.95, "relaxed_force_constant_N_per_m": 273, "ligand's_intrinsic_charge_e": -0.34}, {"ligand": "NEtMe", "count": 1, "distances_Å": {"Zr–N": 2.036}, "bond_order": 0.99, "relaxed_force_constant_N_per_m": 286, "ligand's_intrinsic_charge_e": -0.3}], "angles_degrees": {"N–Zr–N": [106, 108, 109, 110, 115]}, "centre's_charge_e": {"intrinsic": 1.39, "Bader": 2.41}, "dipole_moment_D": 0.29, "highest_filled_level_eV": -5.67, "orbital_gap_eV": 5.41, "zero_point_energy_kJ_per_mol": 928.5, "entropy_at_298_K_J_per_mol_K": 638, "strongest_harmonic_infrared_bands_[cm⁻¹,km/mol]": [[592, 133], [1065, 127], [1261, 173], [2948, 172], [2959, 575]], "atoms_Å": "Zr 0.000 0.000 0.000; N 1.200 0.934 -1.402; H 1.921 1.621 -1.233; H 1.185 0.739 -2.394; C -1.796 0.209 2.915; C -2.049 1.405 2.022; N -1.322 1.372 0.777; C -1.666 2.515 -0.041; H -0.749 0.149 3.216; H -2.047 -0.726 2.406; H -2.410 0.273 3.815; H -3.129 1.467 1.806; H -1.809 2.328 2.576; H -2.740 2.533 -0.278; H -1.114 2.502 -0.984; H -1.431 3.463 0.465; C -3.416 -0.761 -0.852; C -2.404 -1.772 -1.343; N -1.047 -1.429 -1.004; C -0.096 -2.386 -1.521; H -3.224 0.225 -1.278; H -3.383 -0.664 0.235; H -4.424 -1.067 -1.138; H -2.649 -2.765 -0.931; H -2.496 -1.876 -2.436; H 0.934 -2.111 -1.249; H -0.125 -2.450 -2.618; H -0.265 -3.397 -1.122; C 2.325 1.122 1.912; C 2.020 -0.294 2.360; N 1.027 -0.929 1.533; C 0.746 -2.270 1.978; H 3.027 1.605 2.592; H 1.416 1.735 1.894; H 2.772 1.127 0.915; H 1.678 -0.275 3.409; H 2.952 -0.882 2.364; H 0.367 -2.284 3.012; H 1.643 -2.908 1.956; H -0.012 -2.741 1.348"}}, {"species": "HNEtMe", "name": "ethylmethylamine", "formula": "C3H9N", "smiles": "CCNC", "spin": "singlet"}], "run_times": ["search over shapes, conformers and spins, with the learned potential OrbMol-v2, 4 runs (4 to 49 atoms): 11 to 864 s each on 4 vCPUs (AMD EPYC).", "PBE0-D3(BJ) relaxations and vibrations, in the DFT code (49 atoms): 423 s on 32 vCPUs (AMD EPYC).", "single points in four functionals, with PBE0's charges and bond orders, in the DFT code, 2 runs (49 to 53 atoms): 166 to 207 s each on 32 vCPUs (AMD EPYC).", "PBE0-D3(BJ) relaxations and vibrations, in the DFT code, 2 runs (4 to 13 atoms): 7 to 25 s each on 4 vCPUs (AMD EPYC).", "single points in four functionals, with PBE0's charges and bond orders, in the DFT code, 2 runs (4 to 13 atoms): 15 to 39 s each on 4 vCPUs (AMD EPYC).", "PBE0-D3(BJ) relaxations and vibrations, in the DFT code (40 atoms): 529 s on 16 vCPUs (AMD EPYC).", "single points in four functionals, with PBE0's charges and bond orders, in the DFT code (40 atoms): 221 s on 16 vCPUs (AMD EPYC).", "PBE0 single points without and with spin–orbit coupling, in the DFT code, 3 runs (40 to 53 atoms): 17 to 28 s each on 16 vCPUs (AMD EPYC).", "PBE0 single points without and with spin–orbit coupling, in the DFT code, 2 runs (4 to 13 atoms): 3 to 6 s each on 4 vCPUs (AMD EPYC).", "search for the saddle point, with the learned potential OrbMol-v2 (53 atoms): 2,669 s on 4 vCPUs (Intel Xeon).", "PBE0-D3(BJ) saddle search and vibrations, in the DFT code (53 atoms): 351 s on 32 vCPUs (AMD EPYC)."]}